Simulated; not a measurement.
{"formula": "TiO2", "space_group": "Pnma", "property": "large polarons", "method": {"name": "r²SCAN, by Fröhlich's model and Feynman's solution of it, from the band masses, the Born charges and the vibrations at Γ", "program": "dft", "known_error": "In our tests on six simple semiconductors and halides, the electrons' coupling lay within 20% of the value that follows from measurements in five (listed by Devreese, arXiv:cond-mat/0004497) and was half of it in CuCl (whose measured phonon we took from memory), and holes, edges of d or f bands and compounds of Pb, Bi or Po weren't tested."}, "notes": ["Masses are in electron masses, at the polar phonons' energy from each band edge, and α is the Fröhlich coupling. The model leaves out short-range forces, which can trap a carrier whatever its α.", "Here k is in the reciprocal vectors of the cell that is given.", "The remaining notes are on the crystal's structure and ground state.", "A real form can lie above another if it is made at high pressure or temperature. DFT can also misrank two forms, as r²SCAN puts rutile above anatase, and hcp Co above bcc.", "The gap in r²SCAN is typically 20 to 30% too narrow, by our tests."], "structure": {"cell": {"a": 9.402, "b": 2.959, "c": 4.887}, "sites": [["Ti", "4c", 0.1365, 0.25, 0.0867], ["O", "4c", 0.2648, 0.25, 0.3785], ["O", "4c", 0.4736, 0.25, 0.7075]], "relaxed_in": "r²SCAN", "starting_structure": "a measured one from the Crystallography Open Database"}, "values": {"electron_frohlich_coupling": 3.31, "electron_polaron_binding_meV": 303, "electron_polaron_mass_m_e": 6.4, "hole_frohlich_coupling": 3.05, "hole_polaron_binding_meV": 281, "hole_polaron_mass_m_e": 4.9, "mean_longitudinal_polar_phonon_meV": 88}, "ground_state": {"method": "r²SCAN", "program": "dft", "energy_above_hull_meV_per_atom": 57, "magnetic_order": "none"}, "notes_on_the_results": {"notes": ["ε∞ is 5.73 and ε₀ is 54.0, and 1/ε∞ − 1/ε₀, as a mean over directions, is 0.152. The longitudinal polar modes that screen most lie between 61 and 106 meV.", "Electrons, at a point near k = (0, 0.26, 0): the conductivity mass is 2.9, and α uses ⟨√m⟩² = 2.9. Summed over the polar modes, α is 3.31, and with a mean phonon of 87 meV the length √(ħ/2mω) is 3.9 Å. The polaron is bound by 303 meV, and its mass is 6.4. With the band's anisotropy, the coupling adds to the polaron's mass, to first order, as α = 3.70 would in a round band. By direction and band, the masses run from about 1.4 to 5.9 or more, so one mass stands for them only roughly. So heavy a carrier, with so short a length, may really be a small polaron, which this model doesn't describe.", "Holes, at Γ: the conductivity mass is 2.2, and α uses ⟨√m⟩² = 2.6. Summed over the polar modes, α is 3.05, and with a mean phonon of 88 meV the length √(ħ/2mω) is 4.1 Å. The polaron is bound by 281 meV, and its mass is 4.9. With the band's anisotropy, the coupling adds to the polaron's mass, to first order, as α = 3.68 would in a round band. By direction and band, the masses run from about 1.2 to 9.6 or more, so one mass stands for them only roughly. So heavy a carrier, with so short a length, may really be a small polaron, which this model doesn't describe.", "Each band within 0.12 eV of an edge is calculated out to 0.4 Å⁻¹ from it, and interpolated smoothly between the calculated directions. The conductivity mass is from the carriers' mean squared speed in those bands, by Boltzmann's weights. Their kT is set to two fifths of the phonons' energy, so that a parabolic band's current would be carried at that energy.", "For the coupling and the range of masses, a band is taken as a parabola in each direction, which understates α and the polaron's mass where it flattens further out. Where it doesn't reach the phonons' energy, the parabola is fitted where it comes nearest to that, and is rough. In the coupling, a split-off band counts by its Boltzmann factor at 300 K, or is left out if it's over 0.04 eV away and flat in some direction. A polaron's mass is the conductivity mass times the factor that Feynman's whole solution gives for the ellipsoid that best fits its band.", "The remaining notes are on the crystal's structure and ground state.", "The crystal lies 57 meV per atom above another structure of this formula, a measured one (COD 7206075) in space group I4_1/amd."]}, "run_times": {"this_property": ["r²SCAN DFPT Γ-point phonons, permittivity and Born charges with their ground state (12 atoms, 64 k-points, further k-points of its own for the field's response): 17 s on 16 vCPUs (AMD EPYC).", "r²SCAN DFPT Γ-point phonons with their ground state (12 atoms, 270 k-points): 33 s on 16 vCPUs (AMD EPYC).", "r²SCAN single point with band energies, 3 runs (12 atoms, 64 k-points): from 14 s (bands at 98 k-points) to 56 s (bands at 169 k-points) on 4 vCPUs, summing to 84 s.", "Together these used 19 vCPU-minutes."]}}